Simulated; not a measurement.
{"formula": "Sr3Hf2O7", "space_group": "Ccce", "property": "dielectric response", "method": {"name": "r²SCAN perturbation theory, at 0 K", "program": "dft", "known_error": "In our tests against measurements, in r²SCAN, electronic permittivities under 5, in transition metals' compounds, were typically 10% off (4 crystals)."}, "notes": ["The indices and the reflectance, at normal incidence, hold well below the gap and above the vibrations, and the polarisability is by Clausius and Mossotti's relation. A single permittivity is a mean over directions, and the single index and the reflectance follow from the mean electronic permittivity. The principal indices are listed lowest first, and the birefringence is their spread.", "Tensors have x along a and y in the plane of a and b, and a Born tensor is that of the atom at its site's listed position, with a row for each direction of the field. An element's sites are numbered in the structure's order.", "The listed frequencies are harmonic, at Γ and transverse, with each degenerate set given once, and a negative one is imaginary. Stability away from Γ wasn't calculated.", "The values leave out spin–orbit coupling.", "The remaining notes are on the crystal's structure and ground state.", "The gap in r²SCAN is typically 20 to 30% too narrow, by our tests."], "values": {"static_permittivity": null, "electronic_permittivity": 3.89, "ionic_permittivity": null, "refractive_index": 1.97, "principal_refractive_indices": [1.967, 1.967, 1.984], "birefringence": 0.017, "reflectance_below_the_gap": 0.107, "electronic_polarisability_Å3_per_formula_unit": 20.5, "static_permittivity_tensor": null, "electronic_permittivity_tensor": [[3.87, 0, 0], [0, 3.94, 0], [0, 0, 3.87]], "born_charges_e": [{"site": "Sr1", "mean": 2.47, "tensor": [[2.44, 0, 0], [0, 2.53, 0], [0, 0, 2.44]]}, {"site": "Sr2", "mean": 2.49, "tensor": [[2.31, 0, -0.08], [0, 2.84, 0], [-0.08, 0, 2.31]]}, {"site": "Hf", "mean": 5.43, "tensor": [[5.55, 0, -0.3], [0, 5.18, 0], [0.3, 0, 5.55]]}, {"site": "O1", "mean": -2.63, "tensor": [[-1.85, 0, 0], [0, -4.21, 0], [0, 0, -1.85]]}, {"site": "O2", "mean": -2.47, "tensor": [[-1.92, 0, 0.02], [0, -3.58, 0], [0, 0, -1.92]]}, {"site": "O3", "mean": -2.68, "tensor": [[-3.12, -0.01, -1.25], [-0.03, -1.8, 0.03], [-1.25, 0.01, -3.12]]}], "infrared_active_frequencies_cm-1": [6, 59, 62, 67, 99, 99, 126, 163, 165, 167, 175, 175, 233, 234, 238, 256, 266, 267, 274, 285, 349, 357, 503, 557, 557, 625, 718], "permittivity_that_each_adds": null, "other_optical_frequencies_cm-1": [-77, -38, 52, 66, 66, 68, 106, 106, 114, 132, 143, 147, 154, 154, 155, 168, 179, 185, 196, 215, 216, 237, 263, 267, 276, 278, 293, 313, 391, 393, 427, 430, 441, 483, 505, 553, 553, 573, 592, 623, 811, 822], "highest_polar_longitudinal_frequency_cm-1": 734}, "structure": {"origin_choice": 2, "cell": {"a": 5.729, "b": 21.286, "c": 5.728}, "sites": [["Sr", "4a", 0, 0.25, 0.25], ["Sr", "8f", 0, 0.0615, 0.25], ["Hf", "8f", 0, 0.6516, 0.25], ["O", "4b", 0, 0.25, 0.75], ["O", "8f", 0, 0.5537, 0.25], ["O", "16i", 0.1992, 0.1532, 0.0507]], "relaxed_in": "r²SCAN", "starting_structure": "a calculated one from the Materials Project"}, "ground_state": {"method": "r²SCAN", "program": "dft", "energy_above_hull_meV_per_atom": 11, "magnetic_order": "none"}, "notes_on_the_results": {"notes": ["The static permittivity is too unsure to count as a result. A vibration at Γ is imaginary, at 77i cm⁻¹, so in r²SCAN the crystal would distort, unless zero-point motion or heat holds it. The ions' response holds only at a minimum. Moving the atoms along the vibration at 77i cm⁻¹ would lower the space group to C2/c. As calculated, the static permittivity would be 261 along a, 16.2 along b and 49.6 along c, with a mean of 109.", "The lowest optical vibration's kinetic energy is 74% O and 26% Sr, and the highest one's 100% O.", "By site, the lowest vibration's kinetic energy is 34% O2, 23% O3, 22% Sr2 and 16% O1.", "The structure's symmetry forbids piezoelectricity."]}, "run_times": {"this_property": ["r²SCAN DFPT Γ-point phonons, permittivity and Born charges with their ground state (24 atoms, 32 k-points, further k-points of its own for the field's response): 86 s on 16 vCPUs (AMD EPYC)."]}}